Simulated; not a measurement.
{"formula": "PtGaSi", "space_group": "F-43m", "property": "Bader charges", "method": {"name": "r²SCAN, with Bader's analysis of the density", "program": "our DFT code", "known_error": "In our tests on over 100 crystals, our DFT code's and VASP's mean charges of an element differed by 0.01 e in the median, and by about 0.3 e at most, in perchlorates, where our DFT code's match a calculation with all the electrons."}, "notes": ["A Bader charge is not an oxidation state: in a salt it's usually smaller, and in an alloy it also counts how the atoms share the space.", "Our own script averages the atoms' charges, and gives any maximum of the density on a bond between two like atoms of a non-metal or metalloid to those atoms.", "Electrons between the atoms, as in an electride, count as an atom's unless the density has a maximum there.", "The values leave out spin–orbit coupling."], "structure": {"cell": {"a": 5.845}, "sites": [["Pt", "4a", 0, 0, 0], ["Ga", "4c", 0.25, 0.25, 0.25], ["Si", "4d", 0.75, 0.75, 0.75]], "relaxed_in": "r²SCAN", "starting_structure": "a calculated one from the Alexandria database"}, "values": {"mean_charges_e": {"Pt": -1.56, "Ga": 0.8, "Si": 0.76}, "mean_basin_volumes_Å3": {"Pt": 23.1, "Ga": 12.8, "Si": 14.1}}, "ground_state": {"method": "r²SCAN", "program": "our DFT code", "energy_above_hull_meV_per_atom": 26, "magnetic_order": "none"}, "notes_on_the_results": {"notes": ["The remaining notes are on the crystal's structure and ground state.", "The crystal lies 26 meV per atom above another structure of this formula, one from OQMD in space group P4/nmm."]}, "run_times": {"this_property": ["Our DFT code, r²SCAN single point with Bader charges (3 atoms, 16×16×16 k-mesh): 15 s on 4 vCPUs (Intel Xeon)."]}}